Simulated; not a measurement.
{"series": "on several surfaces: SiMe₃(NEt₂) binds at X–H and loses NEt₂ as HNEt₂", "what_changes": "the surface", "about": "These values are gathered from the members' own records, and the series may have further members that aren't given here. A pair of members is compared in the methods that have both. The methods disagree on it if two put it in opposite orders, each by more than any stated margin, and it's otherwise too close to tell if one is within that margin. Signs are counted likewise. A percentage is null where the mean size is within the margin. Agreement between methods doesn't show that they're right.", "quantities": [{"quantity": "the barrier from the lowest earlier minimum on the surface to the saddle, in eV", "methods_and_checks": [{"for": ["Si(100)-(2×1), with one H on each dimer atom"], "about": "Plane-wave PAW DFT on slabs in the DFT code, with no zero-point terms. A learned potential proposed the structures, r²SCAN+rVV10 converged them, and any other method is a single point on those. This sort of step hasn't been checked against measurements. Where 17 of our saddles' energies from the gas were set against experiments, mostly for small molecules on silicon and metals, r²SCAN+rVV10 was off by 0.38 eV on average (70% of their mean size), and too low in 16. On the same structures the error was 0.30 eV (55%) in rev-vdW-DF2, 0.28 eV (51%) in RPBE. RPBE has no dispersion term, so can put a state that dispersion binds, as it does a large adsorbed molecule, far too high. The methods' agreement is therefore also counted without it. A value “on a cluster” is a hybrid's on the slab, corrected to the named method on a cluster that is cut from it, and so isn't independent of that hybrid's."}, {"for": ["amorphous SiO₂ with 4.1 OH per nm²", "α-cristobalite SiO₂(101) with 4.9 single silanols per nm²", "β-Si₃N₄(0001) with 6.0 NH₂ and 6.0 NH per nm²"], "about": "Plane-wave PAW DFT on slabs in the DFT code, with no zero-point terms. A learned potential proposed the structures, r²SCAN+rVV10 converged them, and any other method is a single point on those. This sort of step missed our check against measurements. Against 4 measured apparent activation energies, of silanes with silica's OH and of water with Al–CH₃, with zero-point terms added, r²SCAN+rVV10 was off by 0.27 eV on average (31% of their mean size), and too low in 2. On the same structures the error was 0.26 eV (30%) in HSE06-D3(BJ), 0.28 eV (33%) in rev-vdW-DF2, 0.48 eV (56%) in RPBE. Of 5 differences over 0.3 eV between those cases, r²SCAN+rVV10 had the right sign in 3, and was off by 0.45 eV (55%) on average. One reference was measured in supercritical CO₂, and one is our slope through two measured rates. No barrier of a metal precursor, or on a nitride, was checked. As a rough test of energies, one molecule's ligand exchanges in r²SCAN+rVV10 released this share of a whole cycle's measured heat, which includes the film's condensation: 72% for Al₂O₃. RPBE has no dispersion term, so can put a state that dispersion binds, as it does a large adsorbed molecule, far too high. The methods' agreement is therefore also counted without it. A value “on a cluster” is a hybrid's on the slab, corrected to the named method on a cluster that is cut from it, and so isn't independent of that hybrid's."}, {"for": ["hydroxylated monoclinic HfO₂(-111), with 2.3 terminal OH and 2.3 bridging OH per nm²", "hydroxylated α-Al₂O₃(0001), with 15.3 bridging OH per nm²"], "about": "Plane-wave PAW DFT on slabs in the DFT code, with no zero-point terms. A learned potential proposed the structures, r²SCAN+rVV10 converged them, and any other method is a single point on those. This sort of step missed our check against measurements. Against 4 measured apparent activation energies, of silanes with silica's OH and of water with Al–CH₃, with zero-point terms added, r²SCAN+rVV10 was off by 0.27 eV on average (31% of their mean size), and too low in 2. On the same structures the error was 0.26 eV (30%) in HSE06-D3(BJ), 0.28 eV (33%) in rev-vdW-DF2, 0.48 eV (56%) in RPBE. Of 5 differences over 0.3 eV between those cases, r²SCAN+rVV10 had the right sign in 3, and was off by 0.45 eV (55%) on average. One reference was measured in supercritical CO₂, and one is our slope through two measured rates. No barrier of a metal precursor, or on a nitride, was checked. As a rough test of energies, one molecule's ligand exchanges in r²SCAN+rVV10 released this share of a whole cycle's measured heat, which includes the film's condensation: 72% for Al₂O₃. RPBE has no dispersion term, so can put a state that dispersion binds, as it does a large adsorbed molecule, far too high. The methods' agreement is therefore also counted without it."}], "members": [{"member": "Si(100)-(2×1), with one H on each dimer atom", "r²SCAN+rVV10": 1.23, "CCSD(T) on a cluster": 1.33, "HSE06-D3(BJ)": 1.15, "rev-vdW-DF2": 1.17, "RPBE": 1.57, "ωB97M-V": 1.35}, {"member": "amorphous SiO₂ with 4.1 OH per nm²", "note": "Only a later part of the step has a saddle."}, {"member": "hydroxylated monoclinic HfO₂(-111), with 2.3 terminal OH and 2.3 bridging OH per nm²", "note": "Its own record lists a doubt.", "r²SCAN+rVV10": 0.79, "HSE06-D3(BJ)": 0.86, "rev-vdW-DF2": 0.82, "RPBE": 1.3, "ωB97M-V": 0.78}, {"member": "hydroxylated α-Al₂O₃(0001), with 15.3 bridging OH per nm²", "r²SCAN+rVV10": 2.14, "HSE06-D3(BJ)": 2.16, "rev-vdW-DF2": 2.08, "RPBE": 2.54, "ωB97M-V": 2.19}, {"member": "α-cristobalite SiO₂(101) with 4.9 single silanols per nm²", "note": "Only a part of the step has a saddle."}, {"member": "β-Si₃N₄(0001) with 6.0 NH₂ and 6.0 NH per nm²", "note": "Its own record lists a doubt.", "r²SCAN+rVV10": 1.8, "CCSD(T) on a cluster": 1.85, "HSE06-D3(BJ)": 1.8, "rev-vdW-DF2": 1.77, "RPBE": 2.42, "ωB97M-V": 1.85}], "agreement": {"margin": 0.03, "all methods but CCSD(T) on a cluster and RPBE": {"on_each_member's_sign": {"agree": 4, "disagree": 0}, "on_each_pair's_order": {"agree": 6, "disagree": 0}}, "all methods": {"on_each_member's_sign": {"agree": 4, "disagree": 0}, "on_each_pair's_order": {"agree": 6, "disagree": 0}}, "HSE06-D3(BJ) against r²SCAN+rVV10": {"on_each_member's_sign": {"agree": 4, "disagree": 0}, "on_each_pair's_order": {"agree": 6, "disagree": 0}, "mean_difference": 0.0025, "mean_absolute_difference_as_percent_of_the_mean_size": 2.9, "mean_absolute_difference_in_changes_between_members_as_percent_of_their_mean_size": 10.2}, "rev-vdW-DF2 against r²SCAN+rVV10": {"on_each_member's_sign": {"agree": 4, "disagree": 0}, "on_each_pair's_order": {"agree": 6, "disagree": 0}, "mean_difference": -0.03, "mean_absolute_difference_as_percent_of_the_mean_size": 3.0, "mean_absolute_difference_in_changes_between_members_as_percent_of_their_mean_size": 6.5}, "ωB97M-V against r²SCAN+rVV10": {"on_each_member's_sign": {"agree": 4, "disagree": 0}, "on_each_pair's_order": {"agree": 6, "disagree": 0}, "mean_difference": 0.0525, "mean_absolute_difference_as_percent_of_the_mean_size": 3.9, "mean_absolute_difference_in_changes_between_members_as_percent_of_their_mean_size": 8.4}, "RPBE against r²SCAN+rVV10": {"on_each_member's_sign": {"agree": 4, "disagree": 0}, "on_each_pair's_order": {"agree": 6, "disagree": 0}, "mean_difference": 0.467, "mean_absolute_difference_as_percent_of_the_mean_size": 31.4, "mean_absolute_difference_in_changes_between_members_as_percent_of_their_mean_size": 20.6}, "CCSD(T) on a cluster against r²SCAN+rVV10": {"on_each_member's_sign": {"agree": 2, "disagree": 0}, "on_each_pair's_order": {"agree": 1, "disagree": 0}, "mean_difference": 0.075, "mean_absolute_difference_as_percent_of_the_mean_size": 5.0, "mean_absolute_difference_in_changes_between_members_as_percent_of_their_mean_size": 8.8}}}, {"quantity": "the largest rise on the whole way from the reactants to the products, any desorption included, in eV", "methods_and_checks": [{"for": ["Si(100)-(2×1), with one H on each dimer atom"], "about": "Plane-wave PAW DFT on slabs in the DFT code, with no zero-point terms. A learned potential proposed the structures, r²SCAN+rVV10 converged them, and any other method is a single point on those. This sort of step hasn't been checked against measurements. Where 17 of our saddles' energies from the gas were set against experiments, mostly for small molecules on silicon and metals, r²SCAN+rVV10 was off by 0.38 eV on average (70% of their mean size), and too low in 16. On the same structures the error was 0.30 eV (55%) in rev-vdW-DF2, 0.28 eV (51%) in RPBE. RPBE has no dispersion term, so can put a state that dispersion binds, as it does a large adsorbed molecule, far too high. The methods' agreement is therefore also counted without it. A value “on a cluster” is a hybrid's on the slab, corrected to the named method on a cluster that is cut from it, and so isn't independent of that hybrid's."}, {"for": ["amorphous SiO₂ with 4.1 OH per nm²", "α-cristobalite SiO₂(101) with 4.9 single silanols per nm²", "β-Si₃N₄(0001) with 6.0 NH₂ and 6.0 NH per nm²"], "about": "Plane-wave PAW DFT on slabs in the DFT code, with no zero-point terms. A learned potential proposed the structures, r²SCAN+rVV10 converged them, and any other method is a single point on those. This sort of step missed our check against measurements. Against 4 measured apparent activation energies, of silanes with silica's OH and of water with Al–CH₃, with zero-point terms added, r²SCAN+rVV10 was off by 0.27 eV on average (31% of their mean size), and too low in 2. On the same structures the error was 0.26 eV (30%) in HSE06-D3(BJ), 0.28 eV (33%) in rev-vdW-DF2, 0.48 eV (56%) in RPBE. Of 5 differences over 0.3 eV between those cases, r²SCAN+rVV10 had the right sign in 3, and was off by 0.45 eV (55%) on average. One reference was measured in supercritical CO₂, and one is our slope through two measured rates. No barrier of a metal precursor, or on a nitride, was checked. As a rough test of energies, one molecule's ligand exchanges in r²SCAN+rVV10 released this share of a whole cycle's measured heat, which includes the film's condensation: 72% for Al₂O₃. RPBE has no dispersion term, so can put a state that dispersion binds, as it does a large adsorbed molecule, far too high. The methods' agreement is therefore also counted without it. A value “on a cluster” is a hybrid's on the slab, corrected to the named method on a cluster that is cut from it, and so isn't independent of that hybrid's."}, {"for": ["hydroxylated monoclinic HfO₂(-111), with 2.3 terminal OH and 2.3 bridging OH per nm²", "hydroxylated α-Al₂O₃(0001), with 15.3 bridging OH per nm²"], "about": "Plane-wave PAW DFT on slabs in the DFT code, with no zero-point terms. A learned potential proposed the structures, r²SCAN+rVV10 converged them, and any other method is a single point on those. This sort of step missed our check against measurements. Against 4 measured apparent activation energies, of silanes with silica's OH and of water with Al–CH₃, with zero-point terms added, r²SCAN+rVV10 was off by 0.27 eV on average (31% of their mean size), and too low in 2. On the same structures the error was 0.26 eV (30%) in HSE06-D3(BJ), 0.28 eV (33%) in rev-vdW-DF2, 0.48 eV (56%) in RPBE. Of 5 differences over 0.3 eV between those cases, r²SCAN+rVV10 had the right sign in 3, and was off by 0.45 eV (55%) on average. One reference was measured in supercritical CO₂, and one is our slope through two measured rates. No barrier of a metal precursor, or on a nitride, was checked. As a rough test of energies, one molecule's ligand exchanges in r²SCAN+rVV10 released this share of a whole cycle's measured heat, which includes the film's condensation: 72% for Al₂O₃. RPBE has no dispersion term, so can put a state that dispersion binds, as it does a large adsorbed molecule, far too high. The methods' agreement is therefore also counted without it."}], "members": [{"member": "Si(100)-(2×1), with one H on each dimer atom", "r²SCAN+rVV10": 1.23, "CCSD(T) on a cluster": 1.33, "HSE06-D3(BJ)": 1.15, "rev-vdW-DF2": 1.17, "RPBE": 2.01, "ωB97M-V": 1.35}, {"member": "amorphous SiO₂ with 4.1 OH per nm²", "note": "Only a later part of the step has a saddle."}, {"member": "hydroxylated monoclinic HfO₂(-111), with 2.3 terminal OH and 2.3 bridging OH per nm²", "note": "Its own record lists a doubt.", "r²SCAN+rVV10": 0.79, "HSE06-D3(BJ)": 0.86, "rev-vdW-DF2": 0.82, "RPBE": 1.82, "ωB97M-V": 0.78}, {"member": "hydroxylated α-Al₂O₃(0001), with 15.3 bridging OH per nm²", "r²SCAN+rVV10": 2.14, "HSE06-D3(BJ)": 2.16, "rev-vdW-DF2": 2.08, "RPBE": 3.08, "ωB97M-V": 2.19}, {"member": "α-cristobalite SiO₂(101) with 4.9 single silanols per nm²", "note": "Its own record lists a doubt. One of its bonds parts where no saddle was located, so its value may be too low.", "r²SCAN+rVV10": 0.6, "CCSD(T) on a cluster": 0.56, "HSE06-D3(BJ)": 0.64, "rev-vdW-DF2": 0.69, "RPBE": 1.1, "ωB97M-V": 0.54}, {"member": "β-Si₃N₄(0001) with 6.0 NH₂ and 6.0 NH per nm²", "note": "Its own record lists a doubt.", "r²SCAN+rVV10": 1.8, "CCSD(T) on a cluster": 1.85, "HSE06-D3(BJ)": 1.8, "rev-vdW-DF2": 1.77, "RPBE": 2.86, "ωB97M-V": 1.85}], "agreement": {"margin": 0.03, "all methods but CCSD(T) on a cluster and RPBE": {"on_each_member's_sign": {"agree": 5, "disagree": 0}, "on_each_pair's_order": {"agree": 10, "disagree": 0}}, "all methods": {"on_each_member's_sign": {"agree": 5, "disagree": 0}, "on_each_pair's_order": {"agree": 10, "disagree": 0}}, "HSE06-D3(BJ) against r²SCAN+rVV10": {"on_each_member's_sign": {"agree": 5, "disagree": 0}, "on_each_pair's_order": {"agree": 10, "disagree": 0}, "mean_difference": 0.01, "mean_absolute_difference_as_percent_of_the_mean_size": 3.2, "mean_absolute_difference_in_changes_between_members_as_percent_of_their_mean_size": 8.3}, "rev-vdW-DF2 against r²SCAN+rVV10": {"on_each_member's_sign": {"agree": 5, "disagree": 0}, "on_each_pair's_order": {"agree": 10, "disagree": 0}, "mean_difference": -0.006, "mean_absolute_difference_as_percent_of_the_mean_size": 4.1, "mean_absolute_difference_in_changes_between_members_as_percent_of_their_mean_size": 9.5}, "ωB97M-V against r²SCAN+rVV10": {"on_each_member's_sign": {"agree": 5, "disagree": 0}, "on_each_pair's_order": {"agree": 10, "disagree": 0}, "mean_difference": 0.03, "mean_absolute_difference_as_percent_of_the_mean_size": 4.4, "mean_absolute_difference_in_changes_between_members_as_percent_of_their_mean_size": 10.3}, "RPBE against r²SCAN+rVV10": {"on_each_member's_sign": {"agree": 5, "disagree": 0}, "on_each_pair's_order": {"agree": 10, "disagree": 0}, "mean_difference": 0.862, "mean_absolute_difference_as_percent_of_the_mean_size": 65.7, "mean_absolute_difference_in_changes_between_members_as_percent_of_their_mean_size": 33.5}, "CCSD(T) on a cluster against r²SCAN+rVV10": {"on_each_member's_sign": {"agree": 3, "disagree": 0}, "on_each_pair's_order": {"agree": 3, "disagree": 0}, "mean_difference": 0.0367, "mean_absolute_difference_as_percent_of_the_mean_size": 5.2, "mean_absolute_difference_in_changes_between_members_as_percent_of_their_mean_size": 11.7}}}, {"quantity": "the saddle's energy from the gas, in eV", "methods_and_checks": [{"for": ["Si(100)-(2×1), with one H on each dimer atom"], "about": "Plane-wave PAW DFT on slabs in the DFT code, with no zero-point terms. A learned potential proposed the structures, r²SCAN+rVV10 converged them, and any other method is a single point on those. This sort of step hasn't been checked against measurements. Where 17 of our saddles' energies from the gas were set against experiments, mostly for small molecules on silicon and metals, r²SCAN+rVV10 was off by 0.38 eV on average (70% of their mean size), and too low in 16. On the same structures the error was 0.30 eV (55%) in rev-vdW-DF2, 0.28 eV (51%) in RPBE. RPBE has no dispersion term, so can put a state that dispersion binds, as it does a large adsorbed molecule, far too high. The methods' agreement is therefore also counted without it. A value “on a cluster” is a hybrid's on the slab, corrected to the named method on a cluster that is cut from it, and so isn't independent of that hybrid's."}, {"for": ["amorphous SiO₂ with 4.1 OH per nm²", "α-cristobalite SiO₂(101) with 4.9 single silanols per nm²", "β-Si₃N₄(0001) with 6.0 NH₂ and 6.0 NH per nm²"], "about": "Plane-wave PAW DFT on slabs in the DFT code, with no zero-point terms. A learned potential proposed the structures, r²SCAN+rVV10 converged them, and any other method is a single point on those. This sort of step missed our check against measurements. Against 4 measured apparent activation energies, of silanes with silica's OH and of water with Al–CH₃, with zero-point terms added, r²SCAN+rVV10 was off by 0.27 eV on average (31% of their mean size), and too low in 2. On the same structures the error was 0.26 eV (30%) in HSE06-D3(BJ), 0.28 eV (33%) in rev-vdW-DF2, 0.48 eV (56%) in RPBE. Of 5 differences over 0.3 eV between those cases, r²SCAN+rVV10 had the right sign in 3, and was off by 0.45 eV (55%) on average. One reference was measured in supercritical CO₂, and one is our slope through two measured rates. No barrier of a metal precursor, or on a nitride, was checked. As a rough test of energies, one molecule's ligand exchanges in r²SCAN+rVV10 released this share of a whole cycle's measured heat, which includes the film's condensation: 72% for Al₂O₃. RPBE has no dispersion term, so can put a state that dispersion binds, as it does a large adsorbed molecule, far too high. The methods' agreement is therefore also counted without it. A value “on a cluster” is a hybrid's on the slab, corrected to the named method on a cluster that is cut from it, and so isn't independent of that hybrid's."}, {"for": ["hydroxylated monoclinic HfO₂(-111), with 2.3 terminal OH and 2.3 bridging OH per nm²", "hydroxylated α-Al₂O₃(0001), with 15.3 bridging OH per nm²"], "about": "Plane-wave PAW DFT on slabs in the DFT code, with no zero-point terms. A learned potential proposed the structures, r²SCAN+rVV10 converged them, and any other method is a single point on those. This sort of step missed our check against measurements. Against 4 measured apparent activation energies, of silanes with silica's OH and of water with Al–CH₃, with zero-point terms added, r²SCAN+rVV10 was off by 0.27 eV on average (31% of their mean size), and too low in 2. On the same structures the error was 0.26 eV (30%) in HSE06-D3(BJ), 0.28 eV (33%) in rev-vdW-DF2, 0.48 eV (56%) in RPBE. Of 5 differences over 0.3 eV between those cases, r²SCAN+rVV10 had the right sign in 3, and was off by 0.45 eV (55%) on average. One reference was measured in supercritical CO₂, and one is our slope through two measured rates. No barrier of a metal precursor, or on a nitride, was checked. As a rough test of energies, one molecule's ligand exchanges in r²SCAN+rVV10 released this share of a whole cycle's measured heat, which includes the film's condensation: 72% for Al₂O₃. RPBE has no dispersion term, so can put a state that dispersion binds, as it does a large adsorbed molecule, far too high. The methods' agreement is therefore also counted without it."}], "members": [{"member": "Si(100)-(2×1), with one H on each dimer atom", "r²SCAN+rVV10": 0.68, "CCSD(T) on a cluster": 0.66, "HSE06-D3(BJ)": 0.45, "rev-vdW-DF2": 0.62, "RPBE": 2.01, "ωB97M-V": 0.66}, {"member": "amorphous SiO₂ with 4.1 OH per nm²", "note": "Only a later part of the step has a saddle."}, {"member": "hydroxylated monoclinic HfO₂(-111), with 2.3 terminal OH and 2.3 bridging OH per nm²", "note": "Its own record lists a doubt.", "r²SCAN+rVV10": -0.27, "HSE06-D3(BJ)": -0.34, "rev-vdW-DF2": -0.04, "RPBE": 1.82, "ωB97M-V": -0.32}, {"member": "hydroxylated α-Al₂O₃(0001), with 15.3 bridging OH per nm²", "r²SCAN+rVV10": 1.34, "HSE06-D3(BJ)": 1.26, "rev-vdW-DF2": 1.37, "RPBE": 3.08, "ωB97M-V": 1.31}, {"member": "α-cristobalite SiO₂(101) with 4.9 single silanols per nm²", "note": "Only a part of the step has a saddle."}, {"member": "β-Si₃N₄(0001) with 6.0 NH₂ and 6.0 NH per nm²", "note": "Its own record lists a doubt.", "r²SCAN+rVV10": 1.17, "CCSD(T) on a cluster": 1.17, "HSE06-D3(BJ)": 1.12, "rev-vdW-DF2": 1.22, "RPBE": 2.79, "ωB97M-V": 1.17}], "agreement": {"margin": 0.03, "all methods but CCSD(T) on a cluster and RPBE": {"on_each_member's_sign": {"agree": 4, "disagree": 0}, "on_each_pair's_order": {"agree": 6, "disagree": 0}}, "all methods": {"on_each_member's_sign": {"agree": 3, "disagree": 1}, "on_each_pair's_order": {"agree": 6, "disagree": 0}}, "HSE06-D3(BJ) against r²SCAN+rVV10": {"on_each_member's_sign": {"agree": 4, "disagree": 0}, "on_each_pair's_order": {"agree": 6, "disagree": 0}, "mean_difference": -0.107, "mean_absolute_difference_as_percent_of_the_mean_size": 12.4, "mean_absolute_difference_in_changes_between_members_as_percent_of_their_mean_size": 10.3}, "rev-vdW-DF2 against r²SCAN+rVV10": {"on_each_member's_sign": {"agree": 4, "disagree": 0}, "on_each_pair's_order": {"agree": 6, "disagree": 0}, "mean_difference": 0.0625, "mean_absolute_difference_as_percent_of_the_mean_size": 10.7, "mean_absolute_difference_in_changes_between_members_as_percent_of_their_mean_size": 16.7}, "ωB97M-V against r²SCAN+rVV10": {"on_each_member's_sign": {"agree": 4, "disagree": 0}, "on_each_pair's_order": {"agree": 6, "disagree": 0}, "mean_difference": -0.025, "mean_absolute_difference_as_percent_of_the_mean_size": 2.9, "mean_absolute_difference_in_changes_between_members_as_percent_of_their_mean_size": 3.0}, "RPBE against r²SCAN+rVV10": {"on_each_member's_sign": {"agree": 3, "disagree": 1}, "on_each_pair's_order": {"agree": 6, "disagree": 0}, "mean_difference": 1.69, "mean_absolute_difference_as_percent_of_the_mean_size": 196.0, "mean_absolute_difference_in_changes_between_members_as_percent_of_their_mean_size": 45.1}, "CCSD(T) on a cluster against r²SCAN+rVV10": {"on_each_member's_sign": {"agree": 2, "disagree": 0}, "on_each_pair's_order": {"agree": 1, "disagree": 0}, "mean_difference": -0.01, "mean_absolute_difference_as_percent_of_the_mean_size": 1.1, "mean_absolute_difference_in_changes_between_members_as_percent_of_their_mean_size": 4.1}}}, {"quantity": "the adsorption energy, in eV", "methods_and_checks": [{"for": ["Si(100)-(2×1), with one H on each dimer atom"], "about": "Plane-wave PAW DFT on slabs in the DFT code, with no zero-point terms. A learned potential proposed the structures, r²SCAN+rVV10 converged them, and any other method is a single point on those. This sort of step hasn't been checked against measurements. Where 17 of our saddles' energies from the gas were set against experiments, mostly for small molecules on silicon and metals, r²SCAN+rVV10 was off by 0.38 eV on average (70% of their mean size), and too low in 16. On the same structures the error was 0.30 eV (55%) in rev-vdW-DF2, 0.28 eV (51%) in RPBE. RPBE has no dispersion term, so can put a state that dispersion binds, as it does a large adsorbed molecule, far too high. The methods' agreement is therefore also counted without it. A value “on a cluster” is a hybrid's on the slab, corrected to the named method on a cluster that is cut from it, and so isn't independent of that hybrid's."}, {"for": ["amorphous SiO₂ with 4.1 OH per nm²", "α-cristobalite SiO₂(101) with 4.9 single silanols per nm²", "β-Si₃N₄(0001) with 6.0 NH₂ and 6.0 NH per nm²"], "about": "Plane-wave PAW DFT on slabs in the DFT code, with no zero-point terms. A learned potential proposed the structures, r²SCAN+rVV10 converged them, and any other method is a single point on those. This sort of step missed our check against measurements. Against 4 measured apparent activation energies, of silanes with silica's OH and of water with Al–CH₃, with zero-point terms added, r²SCAN+rVV10 was off by 0.27 eV on average (31% of their mean size), and too low in 2. On the same structures the error was 0.26 eV (30%) in HSE06-D3(BJ), 0.28 eV (33%) in rev-vdW-DF2, 0.48 eV (56%) in RPBE. Of 5 differences over 0.3 eV between those cases, r²SCAN+rVV10 had the right sign in 3, and was off by 0.45 eV (55%) on average. One reference was measured in supercritical CO₂, and one is our slope through two measured rates. No barrier of a metal precursor, or on a nitride, was checked. As a rough test of energies, one molecule's ligand exchanges in r²SCAN+rVV10 released this share of a whole cycle's measured heat, which includes the film's condensation: 72% for Al₂O₃. RPBE has no dispersion term, so can put a state that dispersion binds, as it does a large adsorbed molecule, far too high. The methods' agreement is therefore also counted without it. A value “on a cluster” is a hybrid's on the slab, corrected to the named method on a cluster that is cut from it, and so isn't independent of that hybrid's."}, {"for": ["hydroxylated monoclinic HfO₂(-111), with 2.3 terminal OH and 2.3 bridging OH per nm²", "hydroxylated α-Al₂O₃(0001), with 15.3 bridging OH per nm²"], "about": "Plane-wave PAW DFT on slabs in the DFT code, with no zero-point terms. A learned potential proposed the structures, r²SCAN+rVV10 converged them, and any other method is a single point on those. This sort of step missed our check against measurements. Against 4 measured apparent activation energies, of silanes with silica's OH and of water with Al–CH₃, with zero-point terms added, r²SCAN+rVV10 was off by 0.27 eV on average (31% of their mean size), and too low in 2. On the same structures the error was 0.26 eV (30%) in HSE06-D3(BJ), 0.28 eV (33%) in rev-vdW-DF2, 0.48 eV (56%) in RPBE. Of 5 differences over 0.3 eV between those cases, r²SCAN+rVV10 had the right sign in 3, and was off by 0.45 eV (55%) on average. One reference was measured in supercritical CO₂, and one is our slope through two measured rates. No barrier of a metal precursor, or on a nitride, was checked. As a rough test of energies, one molecule's ligand exchanges in r²SCAN+rVV10 released this share of a whole cycle's measured heat, which includes the film's condensation: 72% for Al₂O₃. RPBE has no dispersion term, so can put a state that dispersion binds, as it does a large adsorbed molecule, far too high. The methods' agreement is therefore also counted without it."}], "members": [{"member": "Si(100)-(2×1), with one H on each dimer atom", "r²SCAN+rVV10": -0.55, "CCSD(T) on a cluster": -0.66, "HSE06-D3(BJ)": -0.69, "rev-vdW-DF2": -0.56, "RPBE": 0.44, "ωB97M-V": -0.69}, {"member": "amorphous SiO₂ with 4.1 OH per nm²", "note": "Its own record lists a doubt. Its path starts with one bond already parted, for which no saddle was located. Its barrier is out of a deeper well, in which a bond has already changed. It lies at whichever site of one amorphous patch its own search chose, so a difference from another member can be that of their sites.", "r²SCAN+rVV10": -1.04, "CCSD(T) on a cluster": -1.03, "HSE06-D3(BJ)": -1.1, "rev-vdW-DF2": -0.97, "RPBE": 0.11, "ωB97M-V": -1.02}, {"member": "hydroxylated monoclinic HfO₂(-111), with 2.3 terminal OH and 2.3 bridging OH per nm²", "note": "Its own record lists a doubt.", "r²SCAN+rVV10": -1.06, "HSE06-D3(BJ)": -1.2, "rev-vdW-DF2": -0.86, "RPBE": 0.52, "ωB97M-V": -1.1}, {"member": "hydroxylated α-Al₂O₃(0001), with 15.3 bridging OH per nm²", "r²SCAN+rVV10": -0.8, "HSE06-D3(BJ)": -0.9, "rev-vdW-DF2": -0.7, "RPBE": 0.54, "ωB97M-V": -0.88}, {"member": "α-cristobalite SiO₂(101) with 4.9 single silanols per nm²", "note": "Its own record lists a doubt.", "r²SCAN+rVV10": -1.02, "CCSD(T) on a cluster": -0.99, "HSE06-D3(BJ)": -1.03, "rev-vdW-DF2": -0.94, "RPBE": 0.21, "ωB97M-V": -0.99}, {"member": "β-Si₃N₄(0001) with 6.0 NH₂ and 6.0 NH per nm²", "note": "Its own record lists a doubt.", "r²SCAN+rVV10": -0.63, "CCSD(T) on a cluster": -0.68, "HSE06-D3(BJ)": -0.69, "rev-vdW-DF2": -0.54, "RPBE": 0.37, "ωB97M-V": -0.68}], "agreement": {"margin": 0.03, "all methods but CCSD(T) on a cluster and RPBE": {"on_each_member's_sign": {"agree": 6, "disagree": 0}, "on_each_pair's_order": {"agree": 11, "disagree": 2, "too_close_to_tell": 2}}, "all methods": {"on_each_member's_sign": {"agree": 0, "disagree": 6}, "on_each_pair's_order": {"agree": 6, "disagree": 6, "too_close_to_tell": 3}}, "HSE06-D3(BJ) against r²SCAN+rVV10": {"on_each_member's_sign": {"agree": 6, "disagree": 0}, "on_each_pair's_order": {"agree": 12, "disagree": 0, "too_close_to_tell": 3}, "mean_difference": -0.085, "mean_absolute_difference_as_percent_of_the_mean_size": 10.0, "mean_absolute_difference_in_changes_between_members_as_percent_of_their_mean_size": 23.2}, "rev-vdW-DF2 against r²SCAN+rVV10": {"on_each_member's_sign": {"agree": 6, "disagree": 0}, "on_each_pair's_order": {"agree": 11, "disagree": 1, "too_close_to_tell": 3}, "mean_difference": 0.0883, "mean_absolute_difference_as_percent_of_the_mean_size": 10.8, "mean_absolute_difference_in_changes_between_members_as_percent_of_their_mean_size": 28.8}, "ωB97M-V against r²SCAN+rVV10": {"on_each_member's_sign": {"agree": 6, "disagree": 0}, "on_each_pair's_order": {"agree": 12, "disagree": 0, "too_close_to_tell": 3}, "mean_difference": -0.0433, "mean_absolute_difference_as_percent_of_the_mean_size": 7.1, "mean_absolute_difference_in_changes_between_members_as_percent_of_their_mean_size": 29.0}, "RPBE against r²SCAN+rVV10": {"on_each_member's_sign": {"agree": 0, "disagree": 6}, "on_each_pair's_order": {"agree": 7, "disagree": 5, "too_close_to_tell": 3}, "mean_difference": 1.22, "mean_absolute_difference_as_percent_of_the_mean_size": 142.9, "mean_absolute_difference_in_changes_between_members_as_percent_of_their_mean_size": 101.3}, "CCSD(T) on a cluster against r²SCAN+rVV10": {"on_each_member's_sign": {"agree": 4, "disagree": 0}, "on_each_pair's_order": {"agree": 4, "disagree": 0, "too_close_to_tell": 2}, "mean_difference": -0.03, "mean_absolute_difference_as_percent_of_the_mean_size": 6.2, "mean_absolute_difference_in_changes_between_members_as_percent_of_their_mean_size": 25.8}}}, {"quantity": "the reaction energy, in eV", "methods_and_checks": [{"for": ["Si(100)-(2×1), with one H on each dimer atom"], "about": "Plane-wave PAW DFT on slabs in the DFT code, with no zero-point terms. A learned potential proposed the structures, r²SCAN+rVV10 converged them, and any other method is a single point on those. This sort of step hasn't been checked against measurements. Where 17 of our saddles' energies from the gas were set against experiments, mostly for small molecules on silicon and metals, r²SCAN+rVV10 was off by 0.38 eV on average (70% of their mean size), and too low in 16. On the same structures the error was 0.30 eV (55%) in rev-vdW-DF2, 0.28 eV (51%) in RPBE. RPBE has no dispersion term, so can put a state that dispersion binds, as it does a large adsorbed molecule, far too high. The methods' agreement is therefore also counted without it. A value “on a cluster” is a hybrid's on the slab, corrected to the named method on a cluster that is cut from it, and so isn't independent of that hybrid's."}, {"for": ["amorphous SiO₂ with 4.1 OH per nm²", "α-cristobalite SiO₂(101) with 4.9 single silanols per nm²", "β-Si₃N₄(0001) with 6.0 NH₂ and 6.0 NH per nm²"], "about": "Plane-wave PAW DFT on slabs in the DFT code, with no zero-point terms. A learned potential proposed the structures, r²SCAN+rVV10 converged them, and any other method is a single point on those. This sort of step missed our check against measurements. Against 4 measured apparent activation energies, of silanes with silica's OH and of water with Al–CH₃, with zero-point terms added, r²SCAN+rVV10 was off by 0.27 eV on average (31% of their mean size), and too low in 2. On the same structures the error was 0.26 eV (30%) in HSE06-D3(BJ), 0.28 eV (33%) in rev-vdW-DF2, 0.48 eV (56%) in RPBE. Of 5 differences over 0.3 eV between those cases, r²SCAN+rVV10 had the right sign in 3, and was off by 0.45 eV (55%) on average. One reference was measured in supercritical CO₂, and one is our slope through two measured rates. No barrier of a metal precursor, or on a nitride, was checked. As a rough test of energies, one molecule's ligand exchanges in r²SCAN+rVV10 released this share of a whole cycle's measured heat, which includes the film's condensation: 72% for Al₂O₃. RPBE has no dispersion term, so can put a state that dispersion binds, as it does a large adsorbed molecule, far too high. The methods' agreement is therefore also counted without it. A value “on a cluster” is a hybrid's on the slab, corrected to the named method on a cluster that is cut from it, and so isn't independent of that hybrid's."}, {"for": ["hydroxylated monoclinic HfO₂(-111), with 2.3 terminal OH and 2.3 bridging OH per nm²", "hydroxylated α-Al₂O₃(0001), with 15.3 bridging OH per nm²"], "about": "Plane-wave PAW DFT on slabs in the DFT code, with no zero-point terms. A learned potential proposed the structures, r²SCAN+rVV10 converged them, and any other method is a single point on those. This sort of step missed our check against measurements. Against 4 measured apparent activation energies, of silanes with silica's OH and of water with Al–CH₃, with zero-point terms added, r²SCAN+rVV10 was off by 0.27 eV on average (31% of their mean size), and too low in 2. On the same structures the error was 0.26 eV (30%) in HSE06-D3(BJ), 0.28 eV (33%) in rev-vdW-DF2, 0.48 eV (56%) in RPBE. Of 5 differences over 0.3 eV between those cases, r²SCAN+rVV10 had the right sign in 3, and was off by 0.45 eV (55%) on average. One reference was measured in supercritical CO₂, and one is our slope through two measured rates. No barrier of a metal precursor, or on a nitride, was checked. As a rough test of energies, one molecule's ligand exchanges in r²SCAN+rVV10 released this share of a whole cycle's measured heat, which includes the film's condensation: 72% for Al₂O₃. RPBE has no dispersion term, so can put a state that dispersion binds, as it does a large adsorbed molecule, far too high. The methods' agreement is therefore also counted without it."}], "members": [{"member": "Si(100)-(2×1), with one H on each dimer atom", "r²SCAN+rVV10": 0.05, "CCSD(T) on a cluster": 0.03, "HSE06-D3(BJ)": -0.2, "rev-vdW-DF2": -0.01, "RPBE": 0.23, "ωB97M-V": 0.07}, {"member": "amorphous SiO₂ with 4.1 OH per nm²", "note": "Its own record lists a doubt. In RPBE another of its products lies lower. Its barrier is out of a deeper well, in which a bond has already changed. It lies at whichever site of one amorphous patch its own search chose, so a difference from another member can be that of their sites.", "r²SCAN+rVV10": -1.09, "HSE06-D3(BJ)": -1.13, "rev-vdW-DF2": -1.0, "RPBE": -0.72, "ωB97M-V": -1.06}, {"member": "hydroxylated monoclinic HfO₂(-111), with 2.3 terminal OH and 2.3 bridging OH per nm²", "note": "Its own record lists a doubt.", "r²SCAN+rVV10": -1.16, "HSE06-D3(BJ)": -1.25, "rev-vdW-DF2": -1.0, "RPBE": -0.5, "ωB97M-V": -1.21}, {"member": "hydroxylated α-Al₂O₃(0001), with 15.3 bridging OH per nm²", "r²SCAN+rVV10": -0.66, "HSE06-D3(BJ)": -0.75, "rev-vdW-DF2": -0.55, "RPBE": 0.09, "ωB97M-V": -0.7}, {"member": "α-cristobalite SiO₂(101) with 4.9 single silanols per nm²", "note": "Its own record lists a doubt.", "r²SCAN+rVV10": -1.06, "CCSD(T) on a cluster": -1.06, "HSE06-D3(BJ)": -1.12, "rev-vdW-DF2": -0.97, "RPBE": -0.76, "ωB97M-V": -1.05}, {"member": "β-Si₃N₄(0001) with 6.0 NH₂ and 6.0 NH per nm²", "note": "Its own record lists a doubt.", "r²SCAN+rVV10": -0.43, "CCSD(T) on a cluster": -0.45, "HSE06-D3(BJ)": -0.57, "rev-vdW-DF2": -0.37, "RPBE": 0.0, "ωB97M-V": -0.44}], "agreement": {"margin": 0.03, "all methods but CCSD(T) on a cluster and RPBE": {"on_each_member's_sign": {"agree": 5, "disagree": 1}, "on_each_pair's_order": {"agree": 12, "disagree": 0, "too_close_to_tell": 3}}, "all methods": {"on_each_member's_sign": {"agree": 3, "disagree": 2, "too_close_to_tell": 1}, "on_each_pair's_order": {"agree": 11, "disagree": 3, "too_close_to_tell": 1}}, "HSE06-D3(BJ) against r²SCAN+rVV10": {"on_each_member's_sign": {"agree": 5, "disagree": 1}, "on_each_pair's_order": {"agree": 14, "disagree": 0, "too_close_to_tell": 1}, "mean_difference": -0.112, "mean_absolute_difference_as_percent_of_the_mean_size": 15.1, "mean_absolute_difference_in_changes_between_members_as_percent_of_their_mean_size": 15.3}, "rev-vdW-DF2 against r²SCAN+rVV10": {"on_each_member's_sign": {"agree": 5, "disagree": 0, "too_close_to_tell": 1}, "on_each_pair's_order": {"agree": 12, "disagree": 0, "too_close_to_tell": 3}, "mean_difference": 0.075, "mean_absolute_difference_as_percent_of_the_mean_size": 12.8, "mean_absolute_difference_in_changes_between_members_as_percent_of_their_mean_size": 14.8}, "ωB97M-V against r²SCAN+rVV10": {"on_each_member's_sign": {"agree": 6, "disagree": 0}, "on_each_pair's_order": {"agree": 14, "disagree": 0, "too_close_to_tell": 1}, "mean_difference": -0.00667, "mean_absolute_difference_as_percent_of_the_mean_size": 3.6, "mean_absolute_difference_in_changes_between_members_as_percent_of_their_mean_size": 7.1}, "RPBE against r²SCAN+rVV10": {"on_each_member's_sign": {"agree": 4, "disagree": 1, "too_close_to_tell": 1}, "on_each_pair's_order": {"agree": 11, "disagree": 3, "too_close_to_tell": 1}, "mean_difference": 0.448, "mean_absolute_difference_as_percent_of_the_mean_size": 60.4, "mean_absolute_difference_in_changes_between_members_as_percent_of_their_mean_size": 47.3}, "CCSD(T) on a cluster against r²SCAN+rVV10": {"on_each_member's_sign": {"agree": 2, "disagree": 0, "too_close_to_tell": 1}, "on_each_pair's_order": {"agree": 3, "disagree": 0}, "mean_difference": -0.0133, "mean_absolute_difference_as_percent_of_the_mean_size": 2.6, "mean_absolute_difference_in_changes_between_members_as_percent_of_their_mean_size": 1.8}}}]}